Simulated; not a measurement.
{"step": "Rh(acac)(cod)* → Rh(acac)* + cod*", "abbreviations": {"acac": "acetylacetonate, C5H7O2", "cod": "1,5-cyclooctadiene, C8H12"}, "face": "Rh(111)", "about": "Part of a network of reactions for the thermal atomic layer deposition of Rh on itself. The slab was cut from the crystal at rev-vdW-DF2's lattice (a = 3.811 Å), and is 6.6 Å thick, with its lowest 50% of atoms held. In rev-vdW-DF2's tests of this slab with Cl, CO and an adatom, a finer k-mesh than the energies' moved an energy of adsorption by up to 0.01 eV (0.6%), a wider cell (where the site was the same) by 0.04 eV (2.1%), and more held layers by 0.06 eV (3.0%), where the percentages are of those energies' mean size. The clean slab has no moment in rev-vdW-DF2, but r²SCAN+rVV10 has a magnetic state that is 3 meV an atom lower, which isn't used.", "method": "Plane-wave PAW DFT in our DFT code. rev-vdW-DF2 made the structures and vibrations, from starts that learned potentials proposed, and r²SCAN+rVV10, optB88-vdW and RPBE are single points on those structures. optB88-vdW is close kin to rev-vdW-DF2, so their agreement shows little, and RPBE has no dispersion, so it binds large fragments too weakly. A star marks what is adsorbed. Each fragment is alone in its cell on a clean face, where a film that grows is crowded and rough. Energies are electronic, with no zero-point energy unless they say so. The slab is Rh100, with its lowest 50 atoms held, in a cell of 1.57 nm² by 25 Å, with a dipole correction. Its k-mesh is 2×2 shifted for structures and 3×3 for energies, which are extrapolated from a Gaussian smearing of 0.2 eV. Each energy had a search for lower electronic states. rev-vdW-DF2's also tested for a magnet, and the other methods have spin only where it found one. Wavenumbers are with the slab held still, so by the reduced mass the stretch of a bond to one of its atoms is too low, by up to about half where that atom is much the lighter. Reactants and products are each at their lowest found, and apart, from runs that aren't among those timed here. For a metal complex that any cycle doses, a whole silane, H2, O2, O3 and N2O, that is only among the forms in which it lands from the gas. Free molecules and solids were relaxed in rev-vdW-DF2 too, in cells and meshes of their own, and each method has one cutoff for them and the slab. Atoms count as bonded within 1.22 times the sum of their covalent radii plus 0.1 Å, and hollows of different stacking aren't told apart.", "search": "The learned potential PET-MAD began 64 scans, and refined the lowest. Another learned potential climbed from 32 copies of the lowest tops. DFT tried 2 of the lowest paths, and a lower one may exist. Moves between sites and conformers are taken to be faster than the step. One calculator jumped between all these structures, which is the likely cause of any warning on its trajectory's energy.", "known_errors": ["Against 15 barriers of small molecules on Ru, Rh, Ir and NiAl, derived from measurements (three are those of functionals that match molecular beams, one of them RPBE), the mean absolute error was 0.41 eV (46% of the mean size) in rev-vdW-DF2, 0.50 (55%) in r²SCAN+rVV10, 0.35 (39%) in optB88-vdW and 0.16 (18%) in RPBE. On average rev-vdW-DF2 put the 7 from the gas 0.56 eV (77%) too low, the 5 splittings on the surface 0.29 eV (31%) too low and the 3 recombinations 0.28 eV (22%) too high. In rev-vdW-DF2, 29 differences between them of over 0.2 eV (0.87 on average) were 58% off, and 86% had the right sign. So rev-vdW-DF2 missed our pass mark (0.2 eV and 25%, with differences under 50% off and 85% right in sign). RPBE met it. Trends between faces are barely tested. No measured case had a halogen, a precursor or a large ligand, or was on Mo or a silicide.", "In all 26 whole reactions that were checked against tabulated enthalpies (of metal halides, carbonyls and RuO₄), all four methods put the way from the gaseous precursor to the film too far uphill, by a mean 1.6 to 1.9 eV a molecule (47% to 57% of the mean size). Their spread doesn't show this error, and how it's shared among the steps is unknown.", "A random 162 steps were searched again on PET-MAD alone, about three times as hard and from another seed. In rev-vdW-DF2 its top was over 0.1 eV lower (about 14% of a typical barrier) in 24, and that much higher in 11. Only 10 of the lower ones were converged saddles that lead to the products, and those were at most 0.5 eV lower.", "As a test of the program alone, VASP made r²SCAN+rVV10 single points on the same structures for 1099 steps of smaller fragments without spin. Its barriers differed from our DFT code's by a mean 0.004 eV (0.6% of their mean size), and by at most 0.03."], "outcome": "On the lowest proposed path DFT couldn't converge this step's saddle, so the barrier is only an estimate, which may be too high or too low. The top is no stationary point: DFT relaxed it with its reacting coordinates held where PET-MAD's path was highest, and with springs on any other bond within the adsorbate that was about to part. Its distances from the slab were held too, as a first relaxation slid away from that point or was otherwise unsound. ", "reaction_energy_eV": {"rev-vdW-DF2": 0.8, "r²SCAN+rVV10": 0.81, "optB88-vdW": 0.83, "RPBE": 0.79, "range": "0.04 eV, 5% of their mean size (0.03 eV without RPBE)", "signs": "agree"}, "in_rev-vdW-DF2": {"apart": {"Rh(acac)(cod)*": "Rh to 2 Rh; C to 1 Rh (×3); O to 1 Rh (×2)", "Rh(acac)*": "Rh to 3 Rh; C to 1 Rh", "cod*": "C to 1 Rh (×4); H to 1 Rh"}, "at_the_top": {"bonds_to_the_slab_Å": {"Rh1–Rh(s)": [2.45, 2.52, 2.63], "C8–Rh(s)": [2.22], "C16–Rh(s)": [2.45], "C18–Rh(s)": [2.26, 2.41], "C26–Rh(s)": [2.12], "C28–Rh(s)": [2.17]}, "own_bonds_Å": {"C2–C6": 1.51, "Rh1–O7": 2.16, "C6–O7": 1.26, "C6–C8": 1.46, "C8–C10": 1.45, "C10–C11": 1.5, "Rh1–O15": 2.1, "C10–O15": 1.28, "Rh1–C16": 2.12, "C16–C18": 1.52, "C18–C20": 1.54, "C20–C23": 1.55, "C23–C26": 1.52, "C26–C28": 1.42, "C28–C30": 1.52, "C16–C33": 1.54, "C30–C33": 1.55}, "bader_charge_e": -0.26, "bader_charges_e": {"Rh1": 0.53, "C2": -0.01, "C6": 0.81, "O7": -1.09, "C8": -0.12, "C10": 0.73, "C11": 0.0, "O15": -1.08, "C16": -0.14, "C18": -0.16, "C20": 0.01, "C23": 0.04, "C26": -0.1, "C28": -0.08, "C30": 0.03, "C33": 0.01}, "work_function_eV": {"clean": 5.42, "with_it": 4.08}, "d_band_centre_of_the_bonded_atoms_when_clean_eV": -1.77, "largest_move_of_a_slab_atom_Å": 0.38, "wavenumbers_cm-1": "49i 49 55 69 87 95 103 110 139 146 153 156 168 174 195 204 209 226 234 265 268 286 322 345 371 384 416 452 464 514 544 570 586 600 644 665 705 756 763 773 784 816 834 890 894 907 928 941 964 965 976 986 993 994 1024 1060 1085 1115 1142 1148 1170 1189 1192 1199 1218 1240 1282 1290 1310 1320 1326 1330 1333 1334 1354 1388 1394 1400 1402 1412 1414 1415 1423 1429 1445 1486 2600 2837 2846 2857 2860 2875 2889 2890 2910 2912 2916 2925 2931 2938 2952 2979 2995 3019 3023"}}, "notes": ["Rh(acac)(cod)* is taken as it lands from the gas, with no full bond from its Rh to the slab. A form with one may be much lower, and may be the one in which it lands on another face.", "Whatever has over nine atoms other than H is in a wider cell than the rest. Each energy is taken against its own cell's clean slab.", "In RPBE the reactant lies above the free molecule at this structure, so that method's rates here mean little."], "run_times": ["a search for a fragment's poses with the learned potential PET-MAD (135 atoms): 2,110 s on 16 vCPUs (AMD EPYC).", "a search for a step's saddles with the learned potential PET-MAD (135 atoms): 7,950 s on 16 vCPUs (AMD EPYC).", "rev-vdW-DF2 search for a saddle and its ends in our DFT code, with the learned potential PET-MAD choosing the steps (135 atoms): 12,615 s on 16 vCPUs (AMD EPYC).", "rev-vdW-DF2 relaxation of a slab in our DFT code (100 atoms): 59 s on 16 vCPUs (AMD EPYC).", "rev-vdW-DF2 single point on a slab in our DFT code, with a search for lower electronic states, 3 runs (100 to 135 atoms): 37 to 1,491 s each on 16 vCPUs (AMD EPYC).", "r²SCAN+rVV10 single point on a slab in our DFT code, with a search for lower electronic states, 2 runs (100 to 135 atoms): 352 to 515 s each on 16 vCPUs (AMD EPYC).", "optB88-vdW single point on a slab in our DFT code, with a search for lower electronic states, 2 runs (100 to 135 atoms): 75 to 149 s each on 16 vCPUs (AMD EPYC).", "RPBE single point on a slab in our DFT code, with a search for lower electronic states, 2 runs (100 to 135 atoms): 57 to 160 s each on 16 vCPUs (AMD EPYC).", "searches for saddles and their ends with a learned potential, and not DFT (135 atoms): 25 s on one shared H100.", "rev-vdW-DF2 relaxation of a held top in our DFT code, with the learned potential PET-MAD choosing the steps (135 atoms): 228 s on 16 vCPUs (AMD EPYC).", "rev-vdW-DF2 force constants of an adsorbate by finite differences in our DFT code, 6 runs (135 atoms): 1,647 to 2,252 s each on 16 vCPUs (AMD EPYC)."]}